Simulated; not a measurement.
{"formula": "NH4Sn(HPO4)F", "space_group": "Pnma", "property": "refractive index and optical absorption", "method": {"name": "r²SCAN+rVV10 by independent particles, moved to HSE06's gap, without excitons, local fields, phonons or spin–orbit coupling", "program": "dft", "known_error": "In our tests on 54 crystals with direct gaps over 1.2 eV, it missed the refractive index measured below the gap by 3% on average, while Abbe numbers were about a quarter too high, and absorption near the edge was often only half the measured."}, "notes": ["Local fields would lower the index and the absorption most for light polarised perpendicular to its chains.", "The onsets share the error of HSE06's gap. In our tests on 150 semiconductors to which it gave 1 to 4 eV, HSE06 missed the measured gap by 0.3 eV on average, and was up to about 1 eV too narrow in ionic ones.", "The remaining notes are on the crystal's structure and ground state.", "The gap in r²SCAN+rVV10 is typically 20 to 30% too narrow, by our tests."], "structure": {"cell": {"a": 6.648, "b": 5.277, "c": 14.779}, "sites": [["N", "4c", 0.2024, 0.25, 0.0011], ["H", "4c", 0.0689, 0.25, 0.0365], ["H", "4c", 0.3202, 0.25, 0.0458], ["H", "4c", 0.4541, 0.25, 0.6685], ["H", "8d", 0.2116, 0.0903, 0.9619], ["Sn", "4c", 0.1491, 0.25, 0.2993], ["P", "4c", 0.1246, 0.25, 0.6617], ["O", "4c", 0.1377, 0.25, 0.7646], ["O", "4c", 0.3444, 0.25, 0.6211], ["O", "8d", 0.0186, 0.014, 0.6233], ["F", "4c", 0.3354, 0.25, 0.4105]], "relaxed_in": "r²SCAN+rVV10", "starting_structure": "a measured one from the Crystallography Open Database"}, "values": {"refractive_index_at_long_wavelengths": 1.75, "electronic_permittivity": 3.06, "refractive_index_at_589_nm": 1.79, "refractive_index_at_589_nm_by_polarisation": {"along a": 1.89, "along b": 1.78, "along c": 1.71}, "birefringence_at_long_wavelengths": 0.135, "birefringence_at_589_nm": 0.185, "abbe_number": 22, "onset_of_direct_absorption_at_1_per_μm_eV": 4.04, "onset_above_band_gap_eV": 0.36, "onset_of_direct_absorption_at_10_per_μm_eV": 4.06, "direct_absorption_at_589_nm_per_μm": 0, "efficiency_of_an_ideal_solar_cell_0.5_μm_thick_by_direct_absorption_percent": 0.0}, "ground_state": {"method": "r²SCAN+rVV10", "program": "dft", "energy_above_hull_meV_per_atom": 0, "magnetic_order": "none"}, "notes_on_the_results": {"notes": ["Every transition is moved up by 0.55 eV, which makes the least direct gap 4.04 eV, as in HSE06. The band gap in HSE06 is 3.68 eV, and without phonons nothing is absorbed between the two.", "The transition across r²SCAN+rVV10's least direct gap, at Γ, is allowed: its Kane energy 2|p|²/m is 3.22 eV, as a mean over polarisations (9.7 along a, 0.00 along b and 0.00 along c). Several states lie at each end, and the Kane energy is summed over those at one end.", "Some polarisation reaches 1 per μm at 4.04 eV, and at 5.09 eV all of them do, a spread of 1.04 eV. By axis, it is first reached at 4.04 eV along a, 4.87 eV along b and 5.09 eV along c.", "Up to 11 eV, the mean ε₂, smoothed, has peaks of 2.6 at 4.2 eV, 2.8 at 7.1 eV and 2.2 at 10.6 eV."]}, "run_times": {"this_property": ["HSE06 single point with band energies (52 atoms, 12 k-points, bands at 4 k-points): 64 s on 16 vCPUs (Intel Xeon).", "r²SCAN+rVV10 single point with independent-particle optics, 2 runs (52 atoms, 40 k-points): 33 s (1 k-point for the optics, 73 empty bands) and 9.0 min (126 empty bands) on 16 vCPUs (AMD EPYC).", "Together these used 2.8 vCPU-hours."]}}